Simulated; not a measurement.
{"formula": "AgSbO3", "space_group": "C2/m", "property": "electric field gradients and quadrupole couplings", "method": {"name": "r²SCAN", "program": "dft", "known_error": "In our tests on 74 crystals, 83 quadrupole couplings of various elements lay typically 10% from the measured ones, and within 25% four times in five, though small ones can be far off."}, "notes": ["The gradients are for atoms at rest. Vzz is the tensor's principal value of largest size. A coupling is the size of eQVzz/h, for the isotope's tabulated quadrupole moment Q (Stone, IAEA, INDC(NDS)-0833, 2021). A site's number counts its element's sites in the structure's order.", "Spin–orbit coupling is left out, which can move the gradients at and beside Sb. In our tests it moved some heavy elements' by next to nothing, and Bi's in Bi₂Se₃ by over half.", "The remaining notes are on the crystal's structure and ground state.", "r²SCAN puts Cu's and Ag's filled d levels too high, so such a compound's gap is typically 0.8 to 1.5 eV too narrow, and can close."], "values": {"sites": {"Ag": {"Vzz_1e21_V_per_m2": 6.63, "asymmetry": 0.8}, "Sb": {"Vzz_1e21_V_per_m2": 4.36, "asymmetry": 0.65, "Vzz_axis": "at 55° to its shortest bond (to O)", "isotope": "121Sb", "quadrupole_coupling_size_MHz": 57.3, "highest_NQR_line_MHz": 16.0}, "O1": {"Vzz_1e21_V_per_m2": -8.5, "asymmetry": 0.57, "isotope": "17O", "quadrupole_coupling_size_MHz": 5.26, "highest_NQR_line_MHz": 1.49}, "O2": {"Vzz_1e21_V_per_m2": -9.59, "asymmetry": 0.73, "isotope": "17O", "quadrupole_coupling_size_MHz": 5.93, "highest_NQR_line_MHz": 1.64}}}, "structure": {"cell": {"a": 5.392, "b": 9.199, "c": 6.249, "beta": 114.16}, "sites": [["Ag", "4i", 0.2124, 0, 0.4089], ["Sb", "4g", 0, 0.3303, 0], ["O", "4i", 0.2931, 0, 0.8045], ["O", "8j", 0.2157, 0.3104, 0.8068]], "relaxed_in": "r²SCAN", "starting_structure": "a calculated one from the Open Quantum Materials Database"}, "ground_state": {"method": "r²SCAN", "program": "dft", "energy_above_hull_meV_per_atom": 10, "magnetic_order": "none"}, "notes_on_the_results": {"notes": ["By Löwdin's projections, Sb's p orbital along the axis of Vzz holds 0.58 electrons, and the two across it 0.59 each on average. These counts move charge from anions to cations, so they compare only between sites with like neighbours, and to about 0.03 electron. In our tests an imbalance of under 0.2 electron followed the gradient poorly.", "The remaining notes are on the crystal's structure and ground state.", "The crystal lies 10 meV per atom above another structure of this formula, a measured one (COD 4336321) in space group Fd-3m."]}, "run_times": {"this_property": ["r²SCAN single point with electric field gradients (10 atoms, 294 k-points): 7 s on 4 vCPUs (AMD EPYC).", "r²SCAN single point (10 atoms, 294 k-points): 11 s on 4 vCPUs (AMD EPYC).", "Together these used 72 vCPU-seconds."]}}